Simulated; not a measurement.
{"property": "adsorption energy", "adsorbate": "SF6", "adsorbate_name": "sulfur hexafluoride", "adsorbate_formula": "F6S", "surface": "amorphous SiO₂ with 4.1 OH per nm²", "series": ["Adsorption of fluorinating gases on amorphous SiO₂ with 4.1 OH per nm², changing the gas", "Adsorption of compounds of S on amorphous SiO₂ with 4.1 OH per nm², changing the ligands", "Adsorption of SF6 on hydroxylated amorphous oxides, changing the oxide", "Adsorption of SF6 on hydroxylated SiO₂, changing its form and face", "Adsorption of SF6 on the metals, nitrides and oxides that meet in selective deposition, changing the surface", "Adsorption of SF6 on amorphous SiO₂, changing how the surface is ended"], "definition": "The energy of the slab with one adsorbate, less those of the relaxed clean slab and the free adsorbate, so that a negative one means binding. It has no zero-point, thermal or spin–orbit term.", "method": "Plane-wave PAW DFT, with a dipole correction and Gaussian smearing of 0.01 eV, extrapolated to none. r²SCAN+rVV10 relaxed the slabs at a cutoff of 570 eV with the Γ point. rev-vdW-DF2, RPBE-D3, HSE06-D3 and ωB97M-V are self-consistent single points on those structures, at 510 eV (570 for ωB97M-V). D3 is the dftd3 library's, with zero damping for RPBE and Becke–Johnson damping for HSE06. The free adsorbate is in a box, at Γ. The DFT code's cutoffs are the middle of a smooth edge, and its single points have its search for lower electronic states. The slab's runs have no spin, and that with the adsorbate was tested for a magnetic state.", "slab": "The slab was cut from a glass that the learned potential PET-MAD-S 1.6 quenched from the melt, and that r²SCAN+rVV10 relaxed to zero stress. Its lower part is held, and the cut bonds there are capped with H or OH. That potential chose which silanols to condense, and annealed the top, and r²SCAN+rVV10 then chose among several forms. Its cell has 60 O, 29 Si and 12 H, and one adsorbate on one side, which is 0.69 per nm².", "search": "The learned potential PET-MAD with D3 and another learned potential proposed poses from 240 starts and 48 further moves. DFT took a few steps in 10 trials, and went on to relax 4. The search was for the whole molecule, and didn't look for its reactions, whose products may lie much lower. Starts were put in contact, so a barrier may lie between the gas and a structure here.", "known_errors": "Against 14 measured energies of small molecules on hydroxylated silica, r²SCAN+rVV10 failed our check. It missed them by 0.51 eV on average (95% of their mean), mostly binding too strongly, and changes between like cases by 0.30 eV (326%). The other methods' errors in the energies were 83% in rev-vdW-DF2, 78% in RPBE-D3, 101% in HSE06-D3 and 93% in ωB97M-V. All but one of those cases set a powder against the best site of a small patch of glass, which has deep hollows and strained Si. They leave out additions across a Si–O bond, by a rule made after the first results. On quartz, the one crystal, r²SCAN+rVV10's error was 5%. None of those adsorbates had F. In 76 adsorptions of molecules on silicon and, less often, its oxide and nitride, mostly weak ones, the mean differences from our values corrected to CCSD(T) were 8% (0.05 eV) for r²SCAN+rVV10, 10% for rev-vdW-DF2, 12% for ωB97M-V, 15% for RPBE-D3 and 17% for HSE06-D3. In 70 random cases, two searches that were at least as thorough as this one differed by over 0.05 eV in five (by up to 1.2 eV, or about 50%), and in a sixth only one of them found a minimum with the molecule whole. So a lower structure is missed in a few per cent or more. In 25 cases, 1.3 to 2 times the area moved the energy by 0.02 eV on average (1%), and 0.19 at most. In 27 cases on nine crystalline faces, a slab half as thick again moved it by 0.01 eV on average (1%) and 0.08 at most, but on rutile TiO₂(110) the thickness moved it by up to 0.3 eV (12%). ", "notes": ["This is one patch of 1.5 nm² of one glass, whose sites differ from each other and from other patches'. It has strained small rings, and hollows about 5 Å deep.", "The energies here count from a higher, metastable form."], "adsorption_energy_eV": {"r²SCAN+rVV10": -0.41, "rev-vdW-DF2": -0.32, "RPBE-D3": -0.33, "HSE06-D3": -0.38, "ωB97M-V": -0.41}, "agreement": "The 5 functionals agree on the sign. They span 0.09 eV, or 22% of r²SCAN+rVV10's value.", "in_r²SCAN+rVV10": {"geometry": {"about": "A bond here is a distance within 0.4 Å of the sum of two covalent radii, or 0.3 Å with H.", "binding": "No atom of it is within bonding distance of the surface, and it has no ordinary hydrogen bond.", "pair_that_comes_nearest_to_a_bond_ang": {"adsorbate F to surface Si": 3.28}, "height_of_its_lowest_F_over_the_outermost_O_ang": -1.82, "its_most_changed_bonds_free_and_adsorbed_ang": {"S–F": [[1.574, 1.596], [1.574, 1.564], [1.574, 1.571], [1.574, 1.571]]}, "largest_move_in_the_slab_but_for_H_ang": {"O": 0.03}, "shortest_distance_to_its_periodic_images_ang": 9.02}, "parts_of_the_energy_eV": {"straining_the_slab": 0.0, "straining_the_adsorbate": 0.01, "joining_the_two_in_those_shapes": -0.42}, "rVV10's_term_within_the_whole_eV": -0.28, "bader_charges_e": {"net_on_the_adsorbate's_atoms": -0.02}, "dipole_of_the_free_adsorbate_debye": 0.0, "shift_of_the_vacuum_level_on_adsorption_eV": -0.05, "structure": {"about": "In Å, from the slab's nearest atom, with z along the outward normal.", "cell_ang": [[12.048, 0.0, 0.0], [-0.184, 12.041, 0.0], [0.0, 0.0, 32.0]], "adsorbate": ["S 4.04 0.19 -0.13", "F 4.25 -1.33 -0.49", "F 4.34 0.58 -1.62", "F 5.55 0.34 0.23", "F 2.49 0.04 -0.49", "F 3.71 -0.21 1.35", "F 3.79 1.70 0.22"], "nearest_atoms_of_the_slab": ["H 0.00 0.00 0.00", "H 7.70 -1.05 0.08", "O 1.85 -0.17 -3.36", "O 2.12 2.44 -2.30", "O 8.51 0.36 -0.36", "O 7.28 2.66 -0.62", "O 7.47 -2.00 0.20", "O 4.28 2.28 -4.41", "Si 1.33 1.37 -3.26", "O -0.77 0.56 -0.14", "O 6.37 -4.02 -1.04", "Si 8.40 1.71 -1.26", "O 2.44 4.75 -1.11", "O 0.32 2.99 -0.56", "Si 1.33 3.71 -1.62", "O 7.28 -1.98 -2.46", "O -0.17 1.38 -2.64", "Si 7.54 -2.90 -1.11", "Si -0.68 1.84 -1.15", "H 7.20 3.59 -0.86", "H 9.41 0.18 -0.05"]}}, "orbital_levels_from_the_vacuum_eV": {"about": "A thin slab's edges differ from a thick crystal's, and may be those of either face. An empty level within 1.2 eV of the vacuum is left out.", "r²SCAN+rVV10": {"clean_slab_over_the_whole_zone": {"highest_filled": -8.15, "lowest_empty": -1.94}, "free_adsorbate": {"highest_filled": -10.69, "lowest_empty": -2.46}, "with_the_adsorbate_on_the_mesh": {"highest_filled": -8.13, "lowest_empty": -2.64, "shares_of_those_on_the_adsorbate": [0.01, 0.9]}}, "HSE06": {"clean_slab_over_the_whole_zone": {"highest_filled": -9.09, "lowest_empty": -1.75}, "free_adsorbate": {"highest_filled": -12.01, "lowest_empty": -2.0}, "with_the_adsorbate_on_the_mesh": {"highest_filled": -9.06, "lowest_empty": -2.15, "shares_of_those_on_the_adsorbate": [0.0, 0.8]}}}, "runs_below": "They are those on the slab with its adsorbate, and any that ran out of memory. The references' had like inputs, and are left out with their warnings. The first steps were stopped after six on purpose, which the DFT code can call a failure.", "run_times": ["relaxations with a learned potential, and not DFT (108 atoms): 27 s on one shared H100.", "search for poses with the learned potential PET-MAD-S 1.6.0 and D3 (108 atoms): 1,512 s on 16 vCPUs (AMD EPYC).", "r²SCAN+rVV10 first steps from several poses in the DFT code, 3 runs (108 atoms): 197 to 401 s each on 8 vCPUs (AMD EPYC).", "r²SCAN+rVV10 relaxation, 4 runs (108 atoms): 49 to 256 s each on 8 vCPUs (AMD EPYC).", "r²SCAN+rVV10 single point, 2 runs (108 atoms): 215 to 283 s each on 8 vCPUs (AMD EPYC, Intel Xeon).", "rev-vdW-DF2 and RPBE single points (108 atoms): 50 s on 8 vCPUs (AMD EPYC).", "HSE06 single point (108 atoms): 12 s on one H200.", "ωB97M-V single point (108 atoms): 23 s on one H200."]}